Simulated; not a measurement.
{"formula": "BaSr3Au2", "space_group": "C2/m", "property": "electric field gradients and quadrupole couplings", "method": {"name": "r²SCAN", "program": "dft", "known_error": "These runs use the DFT code's usual PAW data, as the ground state did."}, "notes": ["The gradients are for atoms at rest. Vzz is the tensor's principal value of largest size. A coupling is the size of eQVzz/h, for the isotope's tabulated quadrupole moment Q (Stone, IAEA, INDC(NDS)-0833, 2021). A site's number counts its element's sites in the structure's order.", "Spin–orbit coupling is left out, which can move the gradients at and beside Au. In our tests it moved some heavy elements' by next to nothing, and Bi's in Bi₂Se₃ by over half.", "The gradients are those of the magnetic state, whose order, uneven filling of the orbitals or slight distortion can give a site a gradient or an asymmetry that the structure's symmetry forbids. Where it makes a site's atoms differ, the largest is given. An NQR line leaves out the hyperfine field of that order, which would split it."], "caution": "Some of these results are doubtful; see the notes after them.", "values": {"sites": {"Ba": {"Vzz_1e21_V_per_m2": -4.22, "asymmetry": 0.89, "isotope": "137Ba", "quadrupole_coupling_size_MHz": 24.1, "highest_NQR_line_MHz": 13.5}, "Sr1": {"Vzz_1e21_V_per_m2": 2.9, "asymmetry": 0.85, "isotope": "87Sr", "quadrupole_coupling_size_MHz": 21.4, "highest_NQR_line_MHz": 3.35}, "Sr2": {"Vzz_1e21_V_per_m2": 2.57, "asymmetry": 0.62, "isotope": "87Sr", "quadrupole_coupling_size_MHz": 19.0, "highest_NQR_line_MHz": 3.06}, "Sr3": {"Vzz_1e21_V_per_m2": 2.24, "asymmetry": 0.05, "isotope": "87Sr", "quadrupole_coupling_size_MHz": 16.5, "highest_NQR_line_MHz": 2.75}, "Au1": {"Vzz_1e21_V_per_m2": 8.65, "asymmetry": 0.27, "Vzz_axis": "along b", "isotope": "197Au", "quadrupole_coupling_size_MHz": 114, "highest_NQR_line_MHz": 57.9}, "Au2": {"Vzz_1e21_V_per_m2": -13.4, "asymmetry": 0.18, "Vzz_axis": "along c", "isotope": "197Au", "quadrupole_coupling_size_MHz": 177, "highest_NQR_line_MHz": 88.8}}}, "structure": {"cell": {"a": 21.21, "b": 4.298, "c": 11.544, "beta": 114.91}, "sites": [["Ba", "4i", 0.1138, 0, 0.143], ["Sr", "4i", 0.0109, 0, 0.679], ["Sr", "4i", 0.327, 0, 0.1044], ["Sr", "4i", 0.3222, 0, 0.4418], ["Au", "4i", 0.2462, 0, 0.7908], ["Au", "4i", 0.4805, 0, 0.1099]], "relaxed_in": "r²SCAN", "starting_structure": "a calculated one from the Alexandria database"}, "ground_state": {"method": "r²SCAN", "program": "dft", "energy_above_hull_meV_per_atom": 52, "magnetic_order": "ferromagnetic", "kind_of_order_is_decided_in_this_method": false}, "notes_on_the_results": {"notes": ["The gradient at Au1 and Au2 is less sure than the known error says. Those of linear gold(I) were 11 to 38% too small, and those of square-planar gold(III) up to 1.9 mm/s off, most of all where the measured one is near zero.", "At Ba, Sr1, Sr2 and Sr3, a coarser mesh of k-points may change the gradient by up to a quarter, or by 0.04 × 10²¹ V/m² where it is small.", "Where the asymmetry is near 1, Vzz's sign and axis say little.", "The remaining notes are on the crystal's structure and ground state.", "The magnetic order is undecided, since no order with opposed spins was tried. DFT often gives a metal weak moments that the real one lacks, so this one's may not be real."]}, "run_times": {"this_property": ["r²SCAN single point with electric field gradients (12 atoms, 450 k-points, spin-polarised): 2.6 min on 16 vCPUs (Intel Xeon).", "r²SCAN single point with electric field gradients on a coarser k-mesh as a check (12 atoms, 225 k-points, spin-polarised): 2.0 min on 16 vCPUs (Intel Xeon).", "Together these used 75 vCPU-minutes."]}}